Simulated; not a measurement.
{"formula": "NbIr", "space_group": "P4/mmm", "property": "a first look at the mean thermal expansion and, from orthorhombic up, each axis's", "method": {"name": "quasi-harmonic phonons in a learned potential, starting from the crystal as relaxed in r²SCAN", "program": "the learned potential PET-MAD", "settings": {"potential": "PET-MAD"}, "in_general": "The potential, not DFT, relaxes the crystal, whose phonons are calculated with it pulled and pushed. Grüneisen's relation gives the expansion, at the volume of 0 K. A potential's phonons can change erratically with strain. Which axis expands most is often wrong. The potential gives the forces and stresses. Our own scripts relax the crystal and take its compliance and force constants by finite differences, phonopy interpolates those, and the scripts sum over the modes."}, "caution": "Some of these results are doubtful; see the notes after them.", "values": {"mean_linear_thermal_expansion_at_300_K_by_a_learned_potential_in_10⁻⁶/K": null, "mean_linear_thermal_expansion_from_300_to_1000_K_by_a_learned_potential_in_10⁻⁶/K": null, "mean_Grüneisen_parameter_at_300_K_by_a_learned_potential": null, "thermal_pressure_coefficient_at_300_K_by_a_learned_potential_in_MPa/K": null, "Reuss_bulk_modulus_at_300_K_by_a_learned_potential_in_GPa": null, "heat_capacity_at_constant_pressure_at_300_K_by_a_learned_potential_in_J/(K·mol_of_atoms)": null, "thermal_expansion_along_a_at_300_K_by_a_learned_potential_in_10⁻⁶/K": null, "thermal_expansion_along_b_at_300_K_by_a_learned_potential_in_10⁻⁶/K": null, "thermal_expansion_along_c_at_300_K_by_a_learned_potential_in_10⁻⁶/K": null}, "structure": {"cell": {"a": 2.861, "c": 3.869}, "sites": [["Nb", "1a", 0, 0, 0], ["Ir", "1d", 0.5, 0.5, 0.5]], "relaxed_in": "r²SCAN", "starting_structure": "a measured one from the Crystallography Open Database"}, "notes_on_the_results": {"notes": ["Thermal expansion, quasi-harmonic to first order, in the learned potential PET-MAD, which learned r²SCAN: not settled, since on a structure that the potential relaxed and DFT didn't, the crystal's phonons, averaged over its pulls and pushes, have an imaginary mode of 16i cm⁻¹ at q = (0.23, 0.19, 0.47), which has 51% of its kinetic energy on Ir. It may be unstable, or turn so under a slight strain, but a potential can also invent such a mode. Here q is in the reciprocal axes of the conventional cell."]}, "run_times": {"this_calculation": ["The learned potential PET-MAD, relaxation (2 atoms): 15 s on 4 vCPUs (Intel Xeon).", "The learned potential PET-MAD, relaxation, and quasi-harmonic phonons in supercells (2-atom unit cell): 63 s on 4 vCPUs (Intel Xeon).", "Together these used 5.2 vCPU-minutes."]}}